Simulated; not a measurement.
{"material": "amorphous SiO₂/largely crystalline HfO₂ with an oxide layer of Sr", "family": "dipole layers between amorphous silica and largely crystalline hafnia", "design": {"dopant": "Sr", "codopant": null, "share": 50}, "added_cations_1e14_per_cm2": {"Sr": 7.26}, "method": "Learned potentials made this structure. NEP89 quenched the two films, and PET-MAD relaxed them, and then, with every mass set to 25 u, melted the middle of the stack at 5000 K, held it at 3200 K for 4.5 ps, cooled it to 1400 K in 9 ps and then to 100 K, and relaxed it. r²SCAN at 500 eV (PAW, Γ point, dipole correction) then relaxed it for up to 12 steps, towards 0.12 eV/Å. Atoms tagged 0 stayed where the potentials put them, and those tagged 2 moved as one body. The undoped stacks' and crystalline oxides' values were calculated beforehand in the DFT code, with the same PAW files. A threshold shift is the vacuum step of a blank, which is the same stack with a layer of HfO₂, less this stack's.", "check_against_measurements": "This method missed its check: for six elements, differences between mean shifts were 0.32 V off, where 0.25 was allowed and predicting no change gives 0.44. That supports a large change's direction, and not its size. The other quantities are unchecked. Measured with Sr alone, in other stacks: the most negative of five caps of unknown dose (Kirsch et al., Applied Physics Letters, 2008), whose shifts were 0.25 to 0.6 V in size (Sivasubramani et al., VLSI Symposium 2007).", "limits": "There is no silicon channel, gate metal or fixed charge, and the layer was put at the interface by hand. The potentials have no explicit long-range electrostatics. PET-MAD's energies favour large dipoles more than r²SCAN's do, so it probably exaggerates differences between layers. The slab's free faces can set its gap. The melt's height is fixed by an assumed volume for each oxide, which the added thickness mostly repeats.", "note": "This is one small glass. Its step scatters from glass to glass by 0.6 to 1.2 V, depending on the layer, so only the mean of many is a prediction. A state's shares are as the DFT code divides it among the atoms, and another division would give other shares.", "zero_of_the_shifts": "The blank only adds HfO₂ to HfO₂, which should shift nothing, yet its vacuum step lies 0.26 ± 0.05 V from that of the stack with no layer, for an unknown cause. So the zero of these shifts is unsure by about that much, and those from the blank were mostly more negative than the measured ones.", "threshold_shift_of_all_cells_V": {"mean": -1.185, "standard_error": 0.085, "cells": 127, "mean_from_the_stack_with_no_layer": -0.909}, "r2SCAN": {"vacuum_step_hafnia_less_silica_eV": -0.961, "slab_gap_eV": 3.702, "highest_filled_state_shares": {"Si": 0.0, "O": 0.93, "Hf": 0.01, "Sr": 0.05}, "lowest_empty_state_shares": {"Si": 0.0, "O": 0.39, "Hf": 0.61, "Sr": 0.0}, "threshold_shift_V": -0.28, "largest_force_left_eV_per_angstrom": 0.086, "dopants": {"Sr": {"effective_coordination_number": 5.38, "oxygen_bond_angstrom": 2.541, "share_of_its_oxygens_on_Si": 0.63, "share_of_its_oxygens_on_Hf": 0.5}}, "Si_O_Si_bridges": 41, "oxygens_on_one_Si": 14, "O_O_bonds": 0}, "structure_from_the_learned_potentials": {"cell_angstrom": [10.5, 10.5, 29.0], "elements": "Si Si O O O O Si Si O Si Si Si O O Si O O O O O Si Si Si O Si Si O O Si Si O Si O O O O O Si Si O O O O O O O O O O O Si O Si O O O Si O O O Si O O O O O O O O Si Si O O O O O Hf Hf Hf O O O Hf O O O O O Hf O Hf O Hf O O O O Hf O O Hf O Hf Hf Hf O O Hf Hf O Hf O O O O O Hf O O O O O Hf Hf Hf O Hf O Hf O O O O O O Hf O O O O O Hf O Hf Sr O Sr O O O O Sr Sr Sr O O Sr O Sr Sr", "tags": "1110111010001000001010101001111100010000111001100100101001011110011001011121111112121222212121211222122211121122221211122121211222111122222211211111111111111111", "positions_angstrom": [[3.502, 2.631, 15.246], [8.182, 1.032, 9.16], [1.797, 5.966, 9.747], [2.651, 1.291, 7.175], [5.1, 10.07, 12.736], [9.508, 8.058, 14.213], [4.547, 8.627, 12.317], [8.625, 1.405, 6.066], [6.149, 2.691, 13.702], [2.862, 2.906, 7.106], [1.826, 6.92, 8.459], [10.411, 3.842, 6.016], [5.739, 7.575, 11.738], [6.499, 3.457, 7.339], [7.624, 4.631, 7.383], [4.256, 3.054, 6.184], [7.015, 5.874, 6.559], [8.949, 10.359, 5.643], [8.548, 0.1, 14.202], [7.37, 8.236, 5.518], [0.19, 0.483, 11.254], [3.783, 0.12, 7.213], [3.945, 3.403, 10.014], [3.461, 9.398, 6.182], [9.114, 9.381, 13.338], [7.291, 8.768, 8.724], [8.755, 1.414, 7.709], [7.43, 2.924, 16.107], [9.056, 5.073, 12.118], [7.095, 3.926, 10.038], [9.302, 4.944, 13.698], [7.335, 7.762, 11.553], [2.096, 7.242, 5.312], [6.136, 8.044, 7.834], [7.091, 1.838, 5.58], [0.538, 1.78, 12.063], [9.135, 4.276, 6.929], [0.604, 6.722, 5.8], [6.324, 7.329, 6.37], [3.176, 3.6, 8.564], [2.241, 2.842, 16.294], [10.367, 9.724, 12.303], [5.462, 4.23, 10.16], [7.843, 4.937, 8.947], [9.776, 2.42, 5.434], [7.643, 7.885, 9.992], [1.633, 8.415, 9.088], [1.421, 3.504, 6.599], [3.222, 7.095, 7.635], [1.9, 5.94, 12.622], [3.409, 7.758, 6.157], [8.639, 8.682, 7.765], [6.295, 3.493, 15.071], [4.869, 7.239, 5.648], [3.465, 8.84, 11.064], [10.0, 7.893, 5.535], [8.78, 8.806, 6.116], [4.262, 1.96, 10.536], [7.026, 10.352, 8.972], [7.883, 4.129, 11.451], [1.571, 5.271, 11.211], [7.859, 9.097, 12.275], [2.856, 4.142, 11.065], [5.224, 0.85, 6.988], [3.758, 9.966, 8.674], [10.432, 4.937, 11.242], [6.728, 7.892, 14.99], [0.204, 5.249, 5.179], [0.657, 6.54, 7.417], [2.641, 9.47, 9.802], [5.748, 2.313, 6.467], [7.361, 2.307, 9.794], [3.294, 1.071, 18.47], [5.876, 2.568, 19.929], [7.908, 2.554, 23.815], [1.492, 7.777, 18.276], [7.621, 5.93, 18.296], [4.952, 4.481, 19.638], [5.283, 7.875, 19.62], [2.403, 6.004, 16.22], [1.046, 9.62, 20.241], [2.658, 6.059, 23.809], [0.042, 7.907, 19.678], [10.35, 2.557, 23.758], [3.926, 9.262, 19.21], [7.91, 6.053, 23.81], [2.651, 9.558, 23.813], [10.303, 7.81, 21.801], [9.054, 7.806, 23.388], [6.401, 7.513, 18.022], [6.467, 9.554, 22.288], [0.686, 2.572, 20.055], [9.055, 0.803, 23.39], [1.102, 5.973, 20.143], [7.581, 4.301, 21.998], [9.359, 9.293, 18.933], [6.292, 9.58, 20.203], [3.802, 0.805, 23.388], [5.054, 0.804, 21.803], [7.583, 0.802, 22.002], [1.914, 2.486, 18.222], [5.054, 7.803, 21.801], [3.802, 7.807, 23.385], [3.804, 4.306, 23.39], [10.113, 0.584, 19.635], [8.193, 6.526, 12.162], [0.721, 4.354, 18.001], [1.218, 6.059, 22.282], [8.056, 6.544, 14.74], [6.3, 6.016, 20.207], [6.468, 6.053, 22.287], [7.582, 7.805, 22.0], [5.054, 4.304, 21.805], [10.305, 0.805, 21.802], [8.393, 4.015, 18.951], [10.35, 6.058, 23.755], [2.201, 5.844, 18.161], [6.031, 0.848, 17.832], [3.627, 1.097, 14.848], [2.332, 7.809, 21.994], [2.333, 0.808, 21.997], [3.727, 8.89, 16.435], [6.467, 2.551, 22.288], [7.146, 2.55, 18.049], [1.215, 9.559, 22.283], [9.177, 6.372, 19.492], [5.005, 0.546, 19.476], [10.346, 9.559, 23.758], [1.218, 2.557, 22.285], [2.656, 2.558, 23.814], [6.419, 5.123, 14.747], [8.575, 6.126, 16.571], [0.759, 0.797, 18.028], [6.092, 4.521, 18.01], [5.092, 9.554, 23.756], [9.055, 4.302, 23.386], [5.098, 2.554, 23.762], [5.1, 6.058, 23.761], [7.903, 9.554, 23.821], [2.332, 4.307, 21.998], [4.005, 6.328, 18.965], [10.159, 4.458, 19.698], [10.304, 4.303, 21.8], [2.371, 9.608, 17.607], [2.965, 1.453, 12.461], [3.076, 3.528, 13.951], [1.756, 7.984, 14.517], [9.335, 0.602, 10.234], [1.586, 0.07, 10.422], [3.943, 7.749, 13.521], [8.664, 1.411, 18.583], [9.366, 10.155, 16.519], [0.989, 4.434, 14.816], [5.461, 10.162, 15.318], [3.157, 3.948, 18.959], [4.853, 3.3, 15.903], [6.957, 1.102, 12.269], [1.062, 9.502, 16.154], [4.406, 5.279, 12.82], [4.878, 6.759, 16.138]]}, "structure_after_r2SCAN": {"cell_angstrom": [10.5, 10.5, 29.0], "elements": "Si Si O O O O Si Si O Si Si Si O O Si O O O O O Si Si Si O Si Si O O Si Si O Si O O O O O Si Si O O O O O O O O O O O Si O Si O O O Si O O O Si O O O O O O O O Si Si O O O O O Hf Hf Hf O O O Hf O O O O O Hf O Hf O Hf O O O O Hf O O Hf O Hf Hf Hf O O Hf Hf O Hf O O O O O Hf O O O O O Hf Hf Hf O Hf O Hf O O O O O O Hf O O O O O Hf O Hf Sr O Sr O O O O Sr Sr Sr O O Sr O Sr Sr", "tags": "1110111010001000001010101001111100010000111001100100101001011110011001011121111112121222212121211222122211121122221211122121211222111122222211211111111111111111", "positions_angstrom": [[3.474, 2.802, 15.116], [8.161, 1.054, 9.15], [1.788, 5.959, 9.721], [2.651, 1.291, 7.175], [5.0, 10.119, 12.733], [9.477, 8.214, 14.07], [4.498, 8.664, 12.3], [8.625, 1.405, 6.066], [5.99, 2.938, 13.468], [2.862, 2.906, 7.106], [1.826, 6.92, 8.459], [10.411, 3.842, 6.016], [5.706, 7.669, 11.68], [6.499, 3.457, 7.339], [7.624, 4.631, 7.383], [4.256, 3.054, 6.184], [7.015, 5.874, 6.559], [8.949, 10.359, 5.643], [8.467, 0.265, 14.002], [7.37, 8.236, 5.518], [0.196, 0.581, 11.168], [3.783, 0.12, 7.213], [3.934, 3.418, 10.014], [3.461, 9.398, 6.182], [9.072, 9.526, 13.193], [7.291, 8.768, 8.724], [8.755, 1.414, 7.709], [7.346, 3.073, 15.852], [9.018, 5.129, 12.069], [7.066, 3.95, 10.025], [9.265, 5.024, 13.643], [7.3, 7.82, 11.503], [2.096, 7.242, 5.312], [6.136, 8.044, 7.834], [7.091, 1.838, 5.58], [0.565, 1.896, 11.933], [9.135, 4.276, 6.929], [0.604, 6.722, 5.8], [6.324, 7.329, 6.37], [3.176, 3.6, 8.564], [2.19, 3.046, 16.116], [10.38, 9.843, 12.232], [5.439, 4.262, 10.131], [7.843, 4.937, 8.947], [9.776, 2.42, 5.434], [7.631, 7.834, 9.948], [1.619, 8.421, 9.067], [1.421, 3.504, 6.599], [3.222, 7.095, 7.635], [1.836, 5.979, 12.559], [3.409, 7.758, 6.157], [8.639, 8.682, 7.765], [6.221, 3.698, 14.851], [4.869, 7.239, 5.648], [3.402, 8.869, 11.06], [10.0, 7.893, 5.535], [8.78, 8.806, 6.116], [4.285, 1.986, 10.554], [7.026, 10.352, 8.972], [7.848, 4.172, 11.431], [1.529, 5.266, 11.17], [7.845, 9.198, 12.117], [2.825, 4.154, 11.028], [5.224, 0.85, 6.988], [3.758, 9.966, 8.674], [10.381, 4.966, 11.178], [6.691, 8.056, 14.764], [0.204, 5.249, 5.179], [0.657, 6.54, 7.417], [2.614, 9.489, 9.775], [5.748, 2.313, 6.467], [7.324, 2.329, 9.768], [3.224, 1.375, 18.258], [5.808, 2.875, 19.684], [7.798, 2.866, 23.548], [1.397, 8.079, 17.99], [7.534, 6.234, 18.083], [4.877, 4.788, 19.376], [5.193, 8.187, 19.344], [2.331, 6.226, 16.001], [0.947, 9.918, 19.979], [2.548, 6.371, 23.542], [-0.048, 8.214, 19.401], [10.24, 2.869, 23.491], [3.83, 9.575, 18.999], [7.8, 6.365, 23.543], [2.541, 9.87, 23.546], [10.193, 8.122, 21.534], [8.944, 8.118, 23.121], [6.329, 7.822, 17.758], [6.357, 9.866, 22.021], [0.59, 2.872, 19.817], [8.945, 1.115, 23.123], [1.016, 6.286, 19.874], [7.471, 4.613, 21.732], [9.292, 9.601, 18.634], [6.208, 9.879, 19.941], [3.692, 1.118, 23.121], [4.944, 1.116, 21.536], [7.473, 1.114, 21.735], [1.842, 2.778, 18.038], [4.944, 8.116, 21.534], [3.692, 8.119, 23.118], [3.694, 4.618, 23.123], [10.026, 0.881, 19.381], [8.148, 6.589, 12.13], [0.646, 4.634, 17.756], [1.108, 6.371, 22.015], [8.025, 6.717, 14.572], [6.211, 6.329, 19.943], [6.358, 6.365, 22.02], [7.472, 8.118, 21.733], [4.944, 4.617, 21.538], [10.195, 1.118, 21.535], [8.305, 4.311, 18.71], [10.24, 6.37, 23.488], [2.118, 6.139, 17.939], [5.952, 1.129, 17.616], [3.69, 1.252, 14.856], [2.222, 8.122, 21.727], [2.223, 1.121, 21.73], [3.685, 9.068, 16.276], [6.357, 2.864, 22.021], [7.06, 2.834, 17.82], [1.105, 9.871, 22.016], [9.088, 6.67, 19.276], [4.917, 0.85, 19.262], [10.236, 9.871, 23.49], [1.108, 2.87, 22.018], [2.546, 2.87, 23.547], [6.407, 5.312, 14.545], [8.554, 6.364, 16.406], [0.687, 1.098, 17.791], [6.018, 4.817, 17.748], [4.982, 9.866, 23.489], [8.945, 4.615, 23.118], [4.988, 2.866, 23.495], [4.99, 6.37, 23.494], [7.793, 9.867, 23.554], [2.222, 4.62, 21.732], [3.937, 6.625, 18.684], [10.068, 4.762, 19.438], [10.194, 4.616, 21.533], [2.321, 9.905, 17.34], [2.939, 1.448, 12.456], [2.998, 3.569, 13.767], [1.655, 8.119, 14.359], [9.33, 0.655, 10.191], [1.576, 0.125, 10.336], [3.89, 7.743, 13.461], [8.6, 1.721, 18.314], [9.377, 10.564, 16.27], [0.971, 4.602, 14.648], [5.521, 10.288, 15.307], [3.078, 4.253, 18.741], [4.781, 3.61, 15.701], [6.753, 1.195, 12.157], [1.056, 9.846, 15.849], [4.382, 5.306, 12.722], [4.803, 6.915, 15.896]]}, "run_times": ["melt and quench of 2 cells with the learned potential PET-MAD, 64 runs (160 atoms): 2,060 to 5,392 s each on 4 vCPUs (AMD EPYC, Intel Xeon).", "r²SCAN relaxation, 127 runs (160 atoms): 83 to 706 s each on 16 vCPUs (AMD EPYC, Intel Xeon).", "HSE06 single point, 4 runs (160 atoms): 406 to 810 s each on 16 vCPUs (AMD EPYC, Intel Xeon)."]}